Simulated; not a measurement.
{"formula": "BaCa2Cu", "space_group": "P4/mmm", "property": "orbital make-up of the electronic states", "method": {"name": "r²SCAN, with Löwdin's projections of the states", "program": "our DFT code", "known_error": "In our tests on 61 crystals, our DFT code and VASP agreed within 0.05 eV on a centre and 1 point on a share nine times in ten, but another choice of orbitals often changes a share by 10 to 60% of itself, and typically moves a centre by 0.1 eV, or by 0.3 for an early metal's d and 0.7 for a metal's p."}, "notes": ["Our DFT code projects the states on free atoms' orbitals, made orthogonal by Löwdin's method, and our own script averages over energy, so counts and shares are approximate.", "A shell's centre is the mean energy of the middle 80% of its filled states, over all its element's atoms, and its marks are the means around their 10% and 90% points. Its count includes its share of the bonds, so a formally empty shell has one too.", "Energies are from the Fermi level, and states are counted down to −12 eV, or −17 for Ba 5p. A shell may have gaps between its marks, so its centre is a mean and needn't be a level. Weight in a distant band can pull a mark far out, and the centre too.", "Densities of states are of both spins, and are converged to about 5%, except beside narrow peaks and in dips. Those at the Fermi level are averaged over about 0.1 eV, so beside a steep edge they take in its tail.", "The rest of the states lies in shells that aren't named, such as most elements' outer s, or in no orbital, as between the atoms. Most metals' empty p shells aren't projected on, so their neighbours' counts and shares take in part of that weight.", "The empty d shells of Ba and Ca are projected on for the shares, and not for the counts.", "The d shells of Ba and Ca are wide enough to take in part of the neighbours' states, so their weight at the Fermi level can be too high.", "These states are calculated without spin–orbit coupling, which would split Ba 5p."], "values": {"filled_shells": {"Ba 5p": {"electrons_per_atom": 6.0, "centre_eV": -14.69, "lower_mark_eV": -15.2, "upper_mark_eV": -14.3}, "Cu 3d": {"electrons_per_atom": 9.9, "centre_eV": -2.76, "lower_mark_eV": -2.9, "upper_mark_eV": -2.5}}, "states_at_the_fermi_level_per_eV_per_atom": 0.52, "mean_states_per_eV_per_atom_in_ranges_from_the_fermi_level": {"−1.5 to 0 eV": 0.68, "−0.3 to 0 eV": 0.59, "0 to 0.3 eV": 0.9, "0 to 1.5 eV": 1.1}, "shares_at_the_fermi_level_percent": {"Ca 3d": 38, "Ba 5d": 30, "Cu 3d": 2, "the rest": 30}, "states_at_the_fermi_level_per_eV_per_atom_of_its_element": {"Ba 5d": 0.61, "Ca 3d": 0.4, "Cu 3d": 0.04}}, "structure": {"cell": {"a": 3.734, "c": 10.246}, "sites": [["Ba", "1a", 0, 0, 0], ["Ca", "2h", 0.5, 0.5, 0.3366], ["Cu", "1b", 0, 0, 0.5]], "relaxed_in": "r²SCAN", "starting_structure": "a calculated one from the Alexandria database"}, "ground_state": {"method": "r²SCAN", "program": "our DFT code", "energy_above_hull_meV_per_atom": null, "magnetic_order": "antiferromagnetic", "kind_of_order_is_decided_in_this_method": false}, "notes_on_the_results": {"notes": ["Within 1.5 eV of the Fermi level the density of states, per eV and atom and averaged over about 0.1 eV, is highest (1.40) at +0.55 eV. Within 1.5 eV of the Fermi level it is lowest (0.44) at the lower end of that range.", "The remaining notes are on the crystal's structure and ground state.", "The magnetic order is undecided, since the lowest states are too close to rank with confidence. The spin density's absolute value adds up to 1.30 μB per formula unit, and the moments within atomic spheres, without their signs, to 0.05. Before it's relaxed, this state lies 14.3 meV per atom below the one without spin. Another pattern of the spins is too close in energy to rank, so the pattern is in doubt, and with it the bands near the Fermi level. DFT often gives a metal weak moments that the real one lacks, so this one's may not be real.", "The energy above the hull has no value, since the competing phases weren't searched for spins that no one atom holds, which could lower them too."]}, "run_times": {"this_property": ["Our DFT code, r²SCAN single point with density of states, 2 runs (4 atoms, 400 k-points, 2,268-point k-mesh for the density of states, spin-polarised): 2.6 to 3.1 min each on 4 vCPUs (Intel Xeon).", "Our DFT code, r²SCAN single point with density of states, 2 runs (4 atoms, 400 k-points, 2,268-point k-mesh for the density of states, spin-polarised): 61 to 70 s each on 16 vCPUs (Intel Xeon).", "Together these used 58 vCPU-minutes.", "Of these, the runs added for the analysis of the shells (methods run: r²SCAN) used 31 vCPU-minutes.", "Of these, the runs added for the analysis of the Fermi level (methods run: r²SCAN) used 27 vCPU-minutes.", "A calculation may also rest on runs that weren't added for it."]}}